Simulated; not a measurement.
{"formula": "MnScIrO6", "space_group": "P-31c", "property": "orbital make-up of the electronic states", "method": {"name": "r²SCAN+U (U = 1.7 eV on Mn), with Löwdin's projections of the states", "program": "our DFT code", "known_error": "In our tests on eleven compounds of Cr to Ni, VASP's U, which acts on other orbitals than our DFT code's, gave the d states 1 to 9 points more of the valence edge, in one made the lowest empty state another band's, and moved the d states' centre up by up to 0.4 eV and the anion's p down by up to 0.6 in the five where those were compared, while another choice of orbitals often changes a share by 10 to 60% of itself."}, "notes": ["Our DFT code projects the states on free atoms' orbitals, made orthogonal by Löwdin's method, and our own script averages over energy, so counts and shares are approximate.", "A shell's centre is the mean energy of the middle 80% of its filled states, over all its element's atoms, and its marks are the means around their 10% and 90% points. Its count includes its share of the bonds, so a formally empty shell has one too.", "What a shell has below the lowest energy that is counted, as in the 2s bands of N, O and F, is left out, so its count can be short.", "Energies are from the Fermi level, and states are counted down to −12 eV. A shell may have gaps between its marks, so its centre is a mean and needn't be a level. Weight in a distant band can pull a mark far out, and the centre too.", "The U lowers the filled states of the shell that it acts on and raises the empty ones, so these figures depend on its size.", "Densities of states are of both spins, and are converged to about 5%, except beside narrow peaks and in dips. Those at the Fermi level are averaged over about 0.1 eV, so beside a steep edge they take in its tail.", "The rest of the states lies in shells that aren't named, such as most elements' outer s, or in no orbital, as between the atoms. Most metals' empty p shells aren't projected on, so their neighbours' counts and shares take in part of that weight.", "The d shell of Sc is wide enough to take in part of the neighbours' states, so its weight in the filled states and at the Fermi level can be too high.", "These states are calculated without spin–orbit coupling, which would split Ir 5d.", "The remaining notes are on the crystal's structure and ground state.", "The magnetic orders were compared without spin–orbit coupling, which is strong on Ir, and can change which is lowest.", "r²SCAN+U can choose the wrong magnetic order, or give one to a crystal that really has none."], "caution": "The crystal's structure or ground state is in some doubt; see the notes after the results.", "structure": {"cell": {"a": 5.023, "c": 8.584}, "sites": [["Mn", "2b", 0, 0, 0], ["Sc", "2c", "1/3", "2/3", 0.25], ["Ir", "2d", "2/3", "1/3", 0.25], ["O", "12i", 0.0177, 0.3372, 0.6223]], "relaxed_in": "r²SCAN+U (U = 1.7 eV on Mn)", "starting_structure": "a calculated one from the Alexandria database"}, "values": {"filled_shells": {"Mn 3d": {"electrons_per_atom": 4.8, "centre_eV": -4.5, "lower_mark_eV": -6.6, "upper_mark_eV": -1.6}, "Sc 3d": {"electrons_per_atom": 1.2, "centre_eV": -3.88, "lower_mark_eV": -6.6, "upper_mark_eV": -1.3}, "Ir 5d": {"electrons_per_atom": 6.3, "centre_eV": -4.67, "lower_mark_eV": -7.1, "upper_mark_eV": -0.5}, "O 2p": {"electrons_per_atom": 4.9, "centre_eV": -3.68, "lower_mark_eV": -6.7, "upper_mark_eV": -1.1}}, "states_at_the_fermi_level_per_eV_per_atom": 0.25, "mean_states_per_eV_per_atom_in_ranges_from_the_fermi_level": {"−1.5 to 0 eV": 0.44, "−0.3 to 0 eV": 0.51, "0 to 0.3 eV": 0.19, "0 to 1.5 eV": 0.25}, "shares_at_the_fermi_level_percent": {"O 2p": 50, "Ir 5d": 28, "Mn 3d": 15, "Sc 3d": 3, "the rest": 3}, "states_at_the_fermi_level_per_eV_per_atom_of_its_element": {"Mn 3d": 0.34, "Sc 3d": 0.069, "Ir 5d": 0.63, "O 2p": 0.19}}, "ground_state": {"method": "r²SCAN+U", "program": "our DFT code", "energy_above_hull_meV_per_atom": 159, "magnetic_order": "ferrimagnetic"}, "notes_on_the_results": {"notes": ["Within 1.5 eV of the Fermi level the density of states, per eV and atom and averaged over about 0.1 eV, is highest (0.63) at −0.25 eV. It stays above half of that from −1.33 to −0.08 eV. Within 1.5 eV of the Fermi level it is lowest (0.18) at +0.20 eV.", "The remaining notes are on the crystal's structure and ground state.", "The electrons with a U may settle in several states, and this is the lowest that a search found in this cell.", "The crystal comes out as a metal with its U, which suits insulators: a U favours moments, and an order of charges or orbitals that would open a gap can be missed."]}, "run_times": {"this_property": ["Our DFT code, r²SCAN+U single point with density of states (18 atoms, 256 k-points, 1,800-point k-mesh for the density of states, spin-polarised): 54 s on 16 vCPUs (AMD EPYC)."]}}